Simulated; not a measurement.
{"formula": "CsLi(NH2)2", "space_group": "P6_222", "property": "Seebeck coefficient against doping and temperature", "of": {"carriers": "electrons"}, "method": {"name": "Boltzmann equation at a constant relaxation time, on r²SCAN's bands with spin–orbit coupling", "program": "The DFT code and BoltzTraP2 26.3.1", "known_error": "In our only tests with gaps over 1 eV in r²SCAN, on three oxides and TiCoSb, whose gaps reach 2.2 eV, it fell short of all 14 measured coefficients, typically by a third. Our checks add no k-points between the lines that a note describes, so a value can occasionally be off by several times what they show, above all where many bands cross near an edge, as in a supercell."}, "notes": ["Each mass is that of one parabolic band with as many electrons and the same conductivity or Seebeck coefficient.", "The values without an axis are for grains of all orientations side by side.", "While one sign of carrier conducts, the coefficient depends on how the relaxation time changes with energy, and not on its length. The second set of values has scattering in proportion to the density of states, which in doped crystals missed measurements by more, nearly always falling short, and sometimes had the wrong sign.", "The highest power factor is sought among the dopings of 10¹⁷ to 10²¹ per cm³ that give the coefficient the carriers' own sign, and leave the Fermi level within 0.5 eV of the gap.", "Doping only moves the Fermi level in the static crystal's bands, which is crude at 10²¹ per cm³. Phonon drag and polarons are left out, and whether the crystal can be so doped or so heated isn't calculated.", "The remaining notes are on the crystal's structure and ground state.", "The gap in r²SCAN is typically 20 to 30% too narrow, by our tests."], "caution": "Some of these results are doubtful; see the notes after them.", "values": {"net_doping_per_cm3": [1e+18, 1e+19, 1e+20, 1e+21], "seebeck_coefficient_microvolt_per_K": {"300 K": [-397, -207, -66, null], "600 K": [-488, -292, -121, null], "900 K": [-542, -345, -163, null]}, "seebeck_coefficient_with_scattering_by_density_of_states_microvolt_per_K": {"300 K": [-352, -165, -40, null], "600 K": [-438, -244, -81, null], "900 K": [-489, -293, -115, null]}, "seebeck_coefficient_by_axis_microvolt_per_K": {"a": {"300 K": [-398, -207, -66, null], "600 K": [-488, -293, -121, null], "900 K": [-543, -346, -164, null]}, "c": {"300 K": [-396, -206, -65, null], "600 K": [-486, -291, -119, null], "900 K": [-540, -343, -161, null]}}, "conductivity_over_relaxation_time_1e18_per_ohm_m_s": {"300 K": [0.058, 0.58, 5.4, null], "600 K": [0.056, 0.55, 5.3, null], "900 K": [0.053, 0.53, 5.1, null]}, "conductivity_over_relaxation_time_by_axis_1e18_per_ohm_m_s": {"a": {"300 K": [0.06, 0.6, 5.7, null], "600 K": [0.058, 0.58, 5.5, null], "900 K": [0.056, 0.56, 5.3, null]}, "c": {"300 K": [0.054, 0.53, 4.9, null], "600 K": [0.051, 0.51, 4.8, null], "900 K": [0.048, 0.48, 4.6, null]}}, "fermi_level_above_the_conduction_band_bottom_eV": {"300 K": [-0.05, 0.02, 0.15, null], "600 K": [-0.16, -0.04, 0.14, null], "900 K": [-0.3, -0.11, 0.11, null]}, "conductivity_mass_in_electron_masses": {"300 K": [0.48, 0.49, 0.52, null], "600 K": [0.51, 0.51, 0.54, null], "900 K": [0.53, 0.53, 0.55, null]}, "seebeck_mass_in_electron_masses": {"300 K": [0.47, 0.47, 0.48, null], "600 K": [0.48, 0.48, 0.49, null], "900 K": [0.49, 0.49, 0.49, null]}, "highest_power_factor_over_relaxation_time_1e10_W_per_m_K2_s": {"300 K": 2.8, "600 K": 7.7, "900 K": 14}, "doping_at_that_power_factor_per_cm3": {"300 K": 3e+19, "600 K": 8e+19, "900 K": 1e+20}, "seebeck_coefficient_at_that_power_factor_microvolt_per_K": {"300 K": -132, "600 K": -135, "900 K": -139}, "gap_of_these_bands_eV": 2.86}, "structure": {"cell": {"a": 6.319, "c": 8.3}, "sites": [["Cs", "3c", 0.5, 0, 0], ["Li", "3b", 0, 0, 0.5], ["N", "6i", 0.1439, 0.2878, 0], ["H", "12k", 0.0957, 0.4039, 0.052]], "relaxed_in": "r²SCAN", "starting_structure": "a calculated one from the Materials Project"}, "ground_state": {"method": "r²SCAN", "program": "dft", "energy_above_hull_meV_per_atom": 0, "magnetic_order": "none"}, "notes_on_the_results": {"notes": ["The bands have a gap of 2.86 eV, against a gap of 2.86 eV without spin–orbit coupling.", "Within 0.3 eV of their bottom, the conduction bands have minima at Γ (one valley).", "The sums count the calculated bands' states within 1.2 eV of the band edges, with BoltzTraP2's limit on the Fermi function's argument (fd._FD_XMAX) set to 60. For the second set, our script finds the mean squared velocity at each energy in bins of 0.005 meV, on up to eight randomly shifted k-meshes.", "BoltzTraP2 interpolated the bands from 165 k-points that symmetry leaves distinct, and misses further points near the edges by about 1 meV. The crystal's lattice planes lie up to 8.3 Å apart, so each k-point near a band edge was put on a line of 20 across the zone, at right angles to those planes. As a check, the sums were repeated with lines of half as many, and with a Fourier series that is smoother from one line to the next, each time with other random shifts. That changes the given tables of Seebeck coefficients and conductivities by 3% or less, with a coefficient's size taken as at least 86 μV/K and at most 500.", "A null Seebeck coefficient at one doping is where the Fermi level would lie over 0.5 eV beyond the gap, which wasn't calculated."]}, "run_times": {"this_property": ["r²SCAN+SOC single point with band energies, 2 runs (24 atoms, 48 k-points): 14 s (bands at 21 k-points) and 22 s (bands at 63 k-points) on 16 vCPUs (Intel Xeon).", "r²SCAN+SOC single point with band energies (24 atoms, 48 k-points, bands at 127 k-points): 57 s on 16 vCPUs (Intel Xeon).", "BoltzTraP2, band interpolation and Boltzmann transport, 3 runs (24 atoms, 16 bands): from 19 s (90 irreducible k-points) to 20 s (165 irreducible k-points) on 4 vCPUs (AMD EPYC), summing to 59 s.", "BoltzTraP2, band interpolation and search for valleys (24 atoms, 16 bands, 44 irreducible k-points): 2 s on 4 vCPUs (Intel Xeon).", "Together these used 29 vCPU-minutes."]}}